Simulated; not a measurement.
{"formula": "ScPSe2S2", "space_group": "P-1", "property": "relaxed structure and formation energy", "method": {"name": "r²SCAN+rVV10", "program": "dft", "known_error": "On layered crystals in our tests, it missed measured formation enthalpies by 0.08 eV per atom and volumes by 1.9% on average. Its competing phases and elements may have used one too. Put on one zero, their energies agreed within 0.13 meV per atom in nine of ten, but about one magnetic run in fifty ended in another state."}, "notes": ["A learned potential took the relaxation's first steps, and DFT finished it. No distortion of lower symmetry was looked for, except any that an order of spins or orbitals brings, so the crystal may be unstable against one.", "The hull is built from a list of measured and predicted phases of these elements, in the same method. Most of those were relaxed by a learned potential and then loosely by DFT, which in a few left the potential's cell as it was.", "In our tests the cohesive energies of 22 transition metals missed by 0.4 eV per atom on average, and a compound carries its elements' errors in proportion.", "A label such as Se1 counts that element's sites, in the structure's order.", "The formation energy is relative to hcp Sc (ferromagnetic in r²SCAN+rVV10, unlike the real metal; the moments lower that metal by about 40 meV per Sc atom), black P (measured enthalpies usually start from red P or else from white P, which lies higher), trigonal Se and orthorhombic S₈.", "The gap in r²SCAN+rVV10 is typically 20 to 30% too narrow, by our tests."], "structure": {"cell": {"a": 6.4, "b": 6.719, "c": 6.862, "alpha": 83.04, "beta": 89.08, "gamma": 79.59}, "sites": [["Sc", "2i", 0.2113, 0.187, 0.0672], ["P", "2i", 0.317, 0.7793, 0.81], ["Se", "2i", 0.0702, 0.0563, 0.736], ["Se", "2i", 0.1186, 0.5475, 0.7796], ["S", "2i", 0.4111, 0.7853, 0.0946], ["S", "2i", 0.422, 0.2499, 0.3587]], "relaxed_in": "r²SCAN+rVV10", "before_relaxation": {"source": "a calculated one from the Open Quantum Materials Database", "space_group": "P-1", "cell": {"a": 6.438, "b": 6.776, "c": 7.329, "alpha": 86.57, "beta": 88.64, "gamma": 79.68}, "sites": [["Sc", "2i", 0.2092, 0.1906, 0.0622], ["P", "2i", 0.3218, 0.7692, 0.8192], ["Se", "2i", 0.0717, 0.0376, 0.7493], ["Se", "2i", 0.1245, 0.5327, 0.7951], ["S", "2i", 0.4082, 0.794, 0.0855], ["S", "2i", 0.4135, 0.2648, 0.3379]]}}, "values": {"formation_energy_eV_per_atom": -0.971, "energy_above_hull_meV_per_atom": 10, "cohesive_energy_eV_per_atom": 4.19, "band_gap_eV": 1.62, "gap_is_direct": false, "least_direct_gap_eV": 1.64, "density_g_per_cm3": 3.44, "volume_Å3_per_atom": 24.01, "magnetic_order": "none", "dimensions_of_bonding": 2, "is_polar": false, "nearest_neighbours_Å": {"P–S": 2.01, "P–Se": 2.21, "Sc–S": 2.55}, "neighbours": {"Sc": "3 S (1 at 2.55, 1 at 2.67 and 1 at 2.75 Å) and 4 Se at 2.75 to 2.91 Å", "P": "2 S at 2.01 and 2.06 Å and 2 Se at 2.21 and 2.23 Å", "Se1": "1 P at 2.23 Å and 2 Sc at 2.75 and 2.86 Å", "Se2": "1 P at 2.21 Å and 2 Sc at 2.79 and 2.91 Å", "S1": "1 P at 2.06 Å and 2 Sc at 2.67 and 2.75 Å", "S2": "1 P at 2.01 Å and 1 Sc at 2.55 Å (P–S–Sc 88°)"}, "shortest_distances_of_other_pairs_Å": {"Sc–P": 3.2}, "lowest_mixture_of_other_formulas": [{"formula": "Sc2S3", "space_group": "Fddd", "share_of_atoms": 0.333, "formation_energy_eV_per_atom": -2.215, "structure_is_from": "the Materials Project"}, {"formula": "P2Se7", "space_group": "P-1", "share_of_atoms": 0.3, "formation_energy_eV_per_atom": -0.041, "structure_is_by_analogy": true}, {"formula": "ScPS4", "space_group": "P-1", "share_of_atoms": 0.2, "formation_energy_eV_per_atom": -1.094, "structure_is_from": "the Materials Project"}, {"formula": "P2Se3", "space_group": "P2_1/c", "share_of_atoms": 0.167, "formation_energy_eV_per_atom": -0.069, "structure_is_by_analogy": true}], "energy_above_that_mixture_meV_per_atom": 10}, "notes_on_the_results": {"notes": ["Through its 4 Se and 3 S, Sc shares edges with 3 Sc and 3 P, and a corner with 1 P. Through its 2 Se and 2 S, P shares edges with 3 Sc, and a corner with 1 Sc.", "The strongest bonds, judged by their lengths, form layers, and the shortest contact between those is Se–Se at 3.58 Å.", "Another structure of this formula, one from OQMD in space group P-1 too but with its atoms arranged differently, lies 6 meV per atom below the crystal. That structure has a formation energy of −0.976 eV per atom and 24.0 Å³ per atom, and is listed with 12 atoms in its primitive cell. On its own mesh of k-points, that structure's gap is 1.6 eV in r²SCAN+rVV10.", "No moments survive from a start with parallel spins.", "The band gap is indirect, from a point near k = (−0.28, 0.02, 0.18) to Γ. The least direct gap lies at Γ. Here k is in the reciprocal axes of the conventional cell."]}, "run_times": {"relaxation_and_ground_state": ["The learned potential PET-MAD, first guess at the structure, which DFT may not use (12 atoms): 13 s on 4 vCPUs (AMD EPYC).", "r²SCAN+rVV10 single point (12 atoms, 36 k-points, spin-polarised): 8 s on 16 vCPUs (AMD EPYC).", "r²SCAN+rVV10 relaxation, 2 runs (12 atoms): 12 s (36 k-points, 9 steps) and 18 s (144 k-points, 2 steps) on 16 vCPUs (AMD EPYC).", "r²SCAN+rVV10 single point with band energies, 2 runs (12 atoms, 36 k-points): 5 s (bands at 24 k-points) and 10 s (bands at 100 k-points) on 16 vCPUs (AMD EPYC).", "r²SCAN+rVV10 single point with band energies (12 atoms, 36 k-points, bands at 15 k-points): 14 s on 4 vCPUs (AMD EPYC).", "Together these used 16 vCPU-minutes."]}}